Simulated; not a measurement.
{"property": "migration barrier, by several methods", "host": "In2O3", "host_structure": "bixbyite", "defect": "interstitial Na", "charge": 1, "unpaired_electrons": 0, "definition": "The highest point of the lowest path that was found on which the guest can travel without end in at least one direction, counted from the defect's lowest form (a form is a relaxed local minimum), at a fixed charge and spin. As for diffusion in equilibrium, the path needn't pass through that form, though a guest that starts there has to get out of it first. The guest may take a host atom's site while that atom stays beside it (within 3.3 Å for the lowest form, unless the path has a lower one, and about 4.7 Å on the way, or 0.3 Å more in the larger cell). It leaves out the energy to form the defect, and any trapping at others. That path is r²SCAN's, for travel in all three dimensions. Only this charge was tried. It needn't be the stable one at a given Fermi level.", "in_every_method": "The structures are r²SCAN's, in fixed supercells on the host's r²SCAN lattice, and the other methods' values are at those. A method shares the doubts of those that it builds on. There is no zero-point, thermal or spin–orbit term, and the two functionals have no added dispersion term. The values are for supercells with no spin polarisation, and a state with opposite moments on two parts of the defect can be lower. A charged cell has a uniform background, and no correction, which would nearly cancel in a barrier.", "check_against_measurements": "The only measured barriers of interstitials in oxides were of H, Li and He in TiO₂, SnO₂ and In₂O₃. The methods agreed far better with each other than with those. The search can miss a lower form or path, which no later method would mend, and a measured barrier can include trapping or be along a harder direction.", "methods": [{"method": "r²SCAN", "program": "dft", "how": "Plane-wave PAW DFT, on the host's r²SCAN lattice, with the supercell fixed and all atoms free. Forms were relaxed from many starts and joined by climbing-image elastic bands, in r²SCAN at 420 eV, in 80 sites with one mean-value k-point. The search then went on from its low forms and hops in 320 sites with one mean-value k-point. In all it took 83 relaxations and 23 bands in r²SCAN. r²SCAN's barrier is from single points on the deciding structures, at 520 eV with 2×2×2 k-points. Those runs were made earlier, and aren't among the times below.", "known_error": "It missed 5 measured barriers in oxides by 0.42 eV on average (at worst 1.16 too low).", "barrier_eV": 1.23}, {"method": "HSE06", "program": "dft", "how": "r²SCAN's value, plus the change from r²SCAN to HSE06 in self-consistent single points, in 80 sites at 520 eV with one mean-value k-point.", "known_error": "It missed 5 measured barriers in oxides by 0.44 eV on average (at worst 1.17 too low).", "barrier_eV": 1.14}, {"method": "RPA+ on r²SCAN's orbitals", "program": "dft", "how": "r²SCAN's value, plus the change from r²SCAN to exact exchange with random-phase correlation and a local short-range correction, evaluated once on r²SCAN's orbitals. That is for the whole cell of 80 sites at 500 eV, without the cores' correlation, at the one k-point (½, ½, 0).", "known_error": "It missed 5 measured barriers in oxides by 0.47 eV on average (at worst 1.16 too low). Another k-point moved its change by up to 0.24 eV in a test with a small gap, and by 0.03 or less in four others.", "barrier_eV": 1.22, "each_run_with_its_scf": ["19.1 minutes on 32 vCPUs, with 21 GiB", "19.6 minutes on 32 vCPUs, with 21 GiB"]}, {"method": "RPA+ on HSE06's orbitals", "program": "dft", "how": "HSE06's value, plus the change from HSE06 to exact exchange with random-phase correlation and a local short-range correction, evaluated once on HSE06's orbitals. That is for the whole cell of 80 sites at 500 eV, without the cores' correlation, at the one k-point (½, ½, 0).", "known_error": "It missed 5 measured barriers in oxides by 0.47 eV on average (at worst 1.16 too low). Other k-points moved its change by up to 0.05 eV in five hops in Si and Ge.", "barrier_eV": 1.2, "each_run_with_its_scf": ["25.2 minutes on 32 vCPUs, with 29 GiB", "25.7 minutes on 32 vCPUs, with 29 GiB"]}, {"method": "CCSD(T) embedded in RPA+", "program": "dft", "how": "The value in RPA+ on HSE06's orbitals, plus the change when coupled cluster with singles, doubles and perturbative triples replaces it for 56 electrons on and around 1 Na and 6 O, in the same cell and at the same k-point. It keeps about 8 to 11 virtual natural orbitals for each occupied one, with an MP2 correction for more. The rest of the crystal stays in RPA+.", "known_error": "It missed 5 measured barriers in oxides by 0.46 eV on average (at worst 1.13 too low). A larger region or more virtual orbitals moved it by up to 0.03 eV in five simple closed-shell hops.", "barrier_eV": 1.19, "each_run_with_its_scf_and_rpa": ["63.7 minutes on 32 vCPUs, with 40 GiB", "66.6 minutes on 32 vCPUs, with 40 GiB"]}], "warnings_in_those_runs": {"correlation_precision": "With these settings, the correlated method runs partly below double precision."}, "structures": {"about": "r²SCAN's places in the smaller cell, in Å, of the atoms near the change, at the minimum and then at the saddle, where like atoms are paired by nearness. The saddle needn't lie beside the minimum, so the arrows needn't show a single hop, and an atom's periodic image may be nearer to the guest than the place that is shown. A star marks CCSD(T)'s region.", "unit_cell_ang": [[10.157, 0.0, 0.0], [0.0, 10.157, 0.0], [0.0, 0.0, 10.157]], "supercell_ang": [[0.0, 10.157, 0.0], [10.157, 0.0, 0.0], [0.0, 0.0, -10.157]], "atoms": ["Na* 0.00 0.00 0.00 → -0.75 0.70 0.73", "O* 0.03 0.08 2.26 → 0.15 0.10 2.42", "O* 0.04 2.28 0.34 → 0.19 2.46 0.43", "O* -2.26 0.02 -0.08 → -2.41 0.02 -0.24", "O* 0.08 -2.26 -0.02 → 0.03 -2.23 0.04", "O* -0.33 0.04 -2.29 → -0.37 0.04 -2.33", "O* 2.29 -0.34 -0.04 → 2.30 -0.32 0.00", "In -1.44 1.66 -1.34 → -1.51 1.59 -1.52", "In -1.49 -1.49 1.49 → -1.47 -1.65 1.48", "In 1.67 1.33 1.44 → 1.76 1.29 1.40", "In 1.34 -1.44 -1.66 → 1.21 -1.31 -1.53", "O -2.77 -0.34 2.69 → -2.70 -0.37 2.61", "In -3.51 1.23 1.30 → -3.57 1.21 1.25", "O -2.27 2.41 2.72 → -2.24 2.36 2.64", "O -2.75 2.81 -0.05 → -2.67 2.78 -0.12", "In -1.30 3.75 1.31 → -1.28 3.80 1.28", "In -1.31 0.88 3.86 → -1.28 0.88 3.88"]}, "run_times": ["r²SCAN single point, in the DFT code, 2 runs (81 atoms): 11 s each on 16 vCPUs (AMD EPYC).", "HSE06 single point, in the DFT code, 2 runs (81 atoms): 51 to 54 s each on 16 vCPUs (AMD EPYC).", "RPA+ single point on r²SCAN's orbitals, in the DFT code, 2 runs (81 atoms): 1,147 to 1,180 s each on 32 vCPUs (AMD EPYC).", "RPA+ single point on HSE06's orbitals, in the DFT code, 2 runs (81 atoms): 1,513 to 1,541 s each on 32 vCPUs (AMD EPYC).", "CCSD(T) within RPA+ single point on HSE06's orbitals, in the DFT code, 2 runs (81 atoms): 3,826 to 3,999 s each on 32 vCPUs (AMD EPYC)."]}